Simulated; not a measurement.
{"formula": "LiAg2Ge", "space_group": "Fm-3m", "property": "optical response and colour of a metal", "method": {"name": "r²SCAN", "program": "dft", "known_error": "In our tests on 21 metals, its reflectance near 633 nm missed the measured one by 4 percentage points in the median, but by 19 to 28 in copper, TiN and AuAl₂, and in an earlier test by 38 in VN."}, "notes": ["The spectrum is that of independent particles, without local fields or spin–orbit coupling. The free electrons' damping isn't calculated, but taken as 0.1 eV. The transitions between bands are smeared by 0.1 eV, and their lifetimes, which would smooth peaks and dips, are left out.", "A reflectance is a flat surface's at normal incidence, and the colour is that of its mirror reflection in daylight. They and ε are means over polarisations. The film is free-standing and has that mean ε, and the sunlight is AM1.5G. The sphere is far smaller than the wavelength, and a value for a range is a mean over photon energy. The dip is the lowest clear local minimum from 390 to 750 nm, and its place is only rough.", "r²SCAN puts the filled d bands of Ag too high, so any transitions from them begin too low, in a true metal by some tenths of an eV.", "The lowest plasmon is taken as the first energy at which ε₁ rises through zero with an ε₂ under 2, or under 5 if that zero is sharp. The strongest peak of energy loss can lie far higher."], "values": {"unscreened_plasma_energy_of_free_electrons_eV": 6.73, "lowest_plasmon_eV": 2.05, "interband_onset_eV": null, "width_of_clear_window_above_plasmon_eV": 0.0, "reflectance_percent": {"450 nm": 42, "550 nm": 31, "633 nm": 52, "650 nm": 65}, "permittivity_at_633_nm": {"ε1": -2.7, "ε2": 3.0}, "dip_in_reflectance": {"wavelength_nm": 590, "reflectance_percent": 25}, "interband_ε2": {"0.5 eV": 27, "0.75 eV": 40, "1 eV": 21, "1.25 eV": 8.1, "1.5 eV": 4.3, "2 eV": 2.7, "3 eV": 13, "5 eV": 6.3}, "plasmonic_quality_−ε1/ε2_at_633_nm": 0.92, "colour_CIELAB": {"L*": 64, "a*": 10, "b*": -11, "C*": 15}, "sunlight_absorbed_by_an_opaque_piece_percent": 33, "daylight_through_a_10_nm_film_percent": 53, "absorption_of_a_small_sphere_in_water_um2_per_um3": {"400 to 700 nm": 25, "700 to 1350 nm": 3.8}, "mean_interband_ε2_from_800_to_2500_nm": 20}, "structure": {"cell": {"a": 6.361}, "sites": [["Li", "4a", 0, 0, 0], ["Ag", "8c", 0.25, 0.25, 0.25], ["Ge", "4b", 0.5, 0.5, 0.5]], "relaxed_in": "r²SCAN", "starting_structure": "a measured one from the Crystallography Open Database"}, "ground_state": {"method": "r²SCAN", "program": "dft", "energy_above_hull_meV_per_atom": 48, "magnetic_order": "none"}, "notes_on_the_results": {"notes": ["With the transitions between bands, the lowest plasmon lies at 2.05 eV, where the mean ε₁ rises through zero and ε₂, with the free electrons' part, is 3.8. With such a loss a zero counts only if its width is under a fifth of its energy, and this one's width is 0.29 eV, which depends on the assumed damping.", "Up to 8 eV, the mean ε₂ of the transitions between bands has local peaks of 42 at 0.8 eV and 13 at 3.0 eV. It is already over 1 at 0.3 eV, the lowest energy that is looked at, so no onset is given. It is over 1 at the plasmon, so no clear window, in which it would stay under 1, opens there.", "Between 0.5 and 5 eV, a small sphere of it in water absorbs with its most prominent peak at 1.93 eV, where its cross-section for each volume is 71 μm² per μm³ and ε is −3.6 + 2.9i. The sphere's plasmon needs ε₁ near −3.5 and a small ε₂."]}, "run_times": {"this_property": ["r²SCAN single point with independent-particle optics (4 atoms, 1,024 k-points, 21 empty bands): 68 s on 4 vCPUs (AMD EPYC)."]}}